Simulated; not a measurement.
{"formula": "Sr4YIn5", "space_group": "P4/mmm", "property": "surface energy and work function", "of": {"face": "(0 0 1)", "terminations": ["half a plane of Sr, with In at 2.10 Å, Sr at 4.16 Å, In at 6.24 Å, Sr at 8.32 Å and In at 10.39 Å beneath it as cut", "half a plane of Sr, with In at 2.17 Å beneath it as cut"]}, "method": {"name": "r²SCAN on a slab", "program": "dft", "known_error": "In our r²SCAN tests, work functions were 0.2 eV too low on average and up to 0.7 (37 faces of 16 crystals), and five elements' mean surface energies within 21% of measurement; compounds' are untested."}, "notes": ["The surface stress is rough: in our test on one face of a metal, it went from 0.8 to 1.9 N/m with the mesh and the thickness.", "The cut leaves half of one plane on each side, and a face that ends in a whole plane can have very different values.", "The cut breaks 25.3 Sr–In (3.50 to 3.55 Å), 12.7 Sr–Sr (3.97 Å) and 3.2 Sr–Y (3.85 Å) bonds per nm², for the two new faces together.", "The slab's two sides differ, so its energy and stress are their means, and any pair of numbers is in the order of the terminations.", "The slab is bare and stoichiometric. A learned potential (PET-OMat) chose its cut and starting positions, from which r²SCAN relaxed it, with its middle held. A reconstruction may have been missed, and no other thickness was tried."], "values": {"mean_surface_energy_J_per_m2": 0.85, "work_function_eV": [2.11, 2.09], "mean_tensile_surface_stress_averaged_over_directions_N_per_m": 0.6, "outer_atoms_move_out_from_slab_middle_A": [{"Sr": -0.23}, {"Sr": -0.29}]}, "structure": {"cell": {"a": 3.973, "c": 20.177}, "sites": [["Sr", "2g", 0, 0, 0.1907], ["Sr", "2g", 0, 0, 0.397], ["Y", "1a", 0, 0, 0], ["In", "1d", 0.5, 0.5, 0.5], ["In", "2h", 0.5, 0.5, 0.0833], ["In", "2h", 0.5, 0.5, 0.2946]], "relaxed_in": "r²SCAN", "starting_structure": "a calculated one from the Alexandria database", "slab": {"atoms": 20, "thickness_A": 20.2, "surface_cell": {"a": 5.62, "b": 5.62, "gamma": 90.0}}}, "ground_state": {"method": "r²SCAN", "program": "dft", "energy_above_hull_meV_per_atom": 24, "magnetic_order": "none"}, "notes_on_the_results": {"notes": ["Another cut of this face gives 0.78 J/m², as the mean of its two sides."]}, "run_times": {"this_property": ["The learned potential PET-OMat, first guess at the structure, which DFT may not use (10 atoms): 7 s on 4 vCPUs (Intel Xeon).", "The learned potential PET-OMat, screening and relaxations of candidate slabs, 3 runs (at most 112 atoms): from 33 s (1 face) to 5.2 min (15 faces) on 16 vCPUs (AMD EPYC), summing to 6.5 min.", "r²SCAN relaxation in a fixed cell, 5 runs (cell with vacuum): from 18 s (10 atoms, 100 k-points, 4 steps) to 94 s (30 atoms, 20 k-points, 8 steps) on 16 vCPUs, summing to 3.5 min.", "r²SCAN single point, 8 runs: from 7 s (10 atoms, 784 k-points) to 87 s (30 atoms, 42 k-points, cell with vacuum) on 16 vCPUs, summing to 6.4 min.", "r²SCAN single point (10 atoms, 196 k-points, cell with vacuum): 64 s on 4 vCPUs (Intel Xeon).", "Together these used 4.5 vCPU-hours.", "These runs were for 5 cuts of its faces together."]}}